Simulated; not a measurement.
{"formula": "BaCeCuTe3", "space_group": "Cmcm", "property": "relaxed structure and formation energy", "method": {"name": "r²SCAN+rVV10", "program": "dft"}, "notes": ["A learned potential took the relaxation's first steps, and DFT finished it. No distortion of lower symmetry was looked for, except any that an order of spins or orbitals brings, so the crystal may be unstable against one.", "The values with spin–orbit coupling rest on a further run, with no atom moved and the spins started along c. All the others leave it out.", "The hull is built from a list of measured and predicted phases of these elements, in the same method. Most of those were relaxed by a learned potential and then loosely by DFT, which in a few left the potential's cell as it was.", "In our tests the cohesive energies of 22 transition metals missed by 0.4 eV per atom on average, and a compound carries its elements' errors in proportion.", "A label such as Te1 counts that element's sites, in the structure's order.", "The formation energy is relative to bcc Ba, fcc Ce, fcc Cu and trigonal Te.", "r²SCAN leaves the 4f electron of trivalent Ce at the Fermi level, which can make an insulator a metal. A partly filled 4f shell has several states in r²SCAN, and a calculation can end in one that is up to 0.1 eV per atom above the lowest.", "Beside the open 4f shell of trivalent Ce, Eu or Yb, the gap in r²SCAN+rVV10 usually opens at the 4f levels, and was 4 to 8 times too narrow in our tests on five oxides.", "r²SCAN+rVV10 can choose the wrong magnetic order, or give one to a crystal that really has none.", "The moment on Ce is the spin alone, without the orbital moment, which opposes the spin and is usually larger."], "caution": "Some of these results are doubtful; see the notes after them.", "structure": {"cell": {"a": 4.503, "b": 14.785, "c": 11.756}, "sites": [["Ba", "4c", 0, 0.2527, 0.25], ["Ce", "4a", 0, 0, 0], ["Cu", "4c", 0, 0.5338, 0.25], ["Te", "4c", 0, 0.931, 0.25], ["Te", "8f", 0, 0.359, 0.5699]], "relaxed_in": "r²SCAN+rVV10", "before_relaxation": {"source": "a calculated one from the Open Quantum Materials Database", "space_group": "Cmcm", "cell": {"a": 4.535, "b": 15.049, "c": 11.872}, "sites": [["Ba", "4c", 0, 0.2516, 0.25], ["Ce", "4a", 0, 0, 0], ["Cu", "4c", 0, 0.5329, 0.25], ["Te", "4c", 0, 0.9282, 0.25], ["Te", "8f", 0, 0.3595, 0.5703]]}}, "values": {"formation_energy_eV_per_atom": -1.481, "energy_above_hull_meV_per_atom": 0, "cohesive_energy_eV_per_atom": 4.52, "band_gap_eV": 0.55, "gap_is_direct": false, "least_direct_gap_eV": 0.61, "density_g_per_cm3": 6.14, "volume_Å3_per_atom": 32.61, "magnetic_order": "antiferromagnetic", "kind_of_order_is_decided_in_this_method": false, "net_moment_μB_per_formula_unit": 0.0, "formation_energy_with_spin_orbit_eV_per_atom": -1.472, "band_gap_with_spin_orbit_eV": 0.5, "dimensions_of_bonding": 3, "is_polar": false, "nearest_neighbours_Å": {"Cu–Te": 2.64, "Ce–Te": 3.11, "Ba–Te": 3.47}, "neighbours": {"Ba": "8 Te (2 at 3.47, 4 at 3.50 and 2 at 4.08 Å) and 2 Cu at 3.94 Å [1 more Te at 4.76 Å]", "Ce": "6 Te (2 at 3.11 and 4 at 3.18 Å) [CeTe₆ octahedron]", "Cu": "4 Te (2 at 2.64 and 2 at 2.72 Å) [CuTe₄ tetrahedron]", "Te1": "2 Cu at 2.72 Å (112° apart), 2 Ce at 3.11 Å and 2 Ba at 3.47 Å", "Te2": "1 Cu at 2.64 Å, 2 Ce at 3.18 Å and 3 Ba (2 at 3.50 and 1 at 4.08 Å)"}, "shortest_distances_of_other_pairs_Å": {"Ce–Cu": 3.74}, "lowest_mixture_of_other_formulas": [{"formula": "Ce10Te19", "space_group": "P4_2/n", "share_of_atoms": 0.439, "formation_energy_eV_per_atom": -1.563, "structure_is_from": "the Materials Project"}, {"formula": "BaTe", "space_group": "Fm-3m", "share_of_atoms": 0.273, "formation_energy_eV_per_atom": -2.114, "structure_is_from": "the Materials Project"}, {"formula": "Ba2CeCu2Te5", "space_group": "C2/m", "share_of_atoms": 0.151, "formation_energy_eV_per_atom": -1.315, "structure_is_by_analogy": true}, {"formula": "Cu", "share_of_atoms": 0.136}], "energy_above_that_mixture_meV_per_atom": -19}, "notes_on_the_results": {"notes": ["Through its 8 Te, Ba shares faces with 2 Ba, edges with 4 Ba, 6 Ce and 3 Cu, and corners with 4 Ce and 4 Cu. Through its 6 Te, Ce shares edges with 6 Ba, 2 Ce and 4 Cu, and corners with 4 Ba and 2 Ce (Ce–Te–Ce 142°). Through its 4 Te, Cu shares edges with 3 Ba and 4 Ce, and corners with 4 Ba and 2 Cu (Cu–Te–Cu 112°).", "Another structure of this formula, one built by analogy with a form of BaLaCuTe₃, in space group Pnma, is level with the crystal, and has nearly the same volume.", "The relaxed crystal is itself among the listed phases, one built by analogy with a form of BaPrCuTe₃.", "The magnetic order is undecided, since the states that were compared may fill their orbitals differently.", "The band gap is indirect, from the zone-boundary point k = (0.5, 0.5, 0) to the zone-boundary point k = (0, 1, 0). The least direct gap lies at the zone-boundary point k = (0, 1, 0). Here k is in the reciprocal axes of the conventional cell."], "on_the_method": {"known_error": "On compounds with a large volume per atom in our tests, it missed measured formation enthalpies by 0.06 eV per atom and volumes by 1.7% on average. Its competing phases and elements may have used any of our builds. Put on one zero, their energies agreed within 0.13 meV per atom in nine of ten, but about one magnetic run in fifty ended in another state."}}, "run_times": {"relaxation_and_ground_state": ["The learned potential PET-MAD, first guess at the structure, which DFT may not use (12 atoms): 12 s on 4 vCPUs (AMD EPYC).", "r²SCAN+rVV10 single point, 3 runs (12 atoms, spin-polarised): from 94 s to 4.9 min (both of those: 48 k-points, light settings) on 4 vCPUs (Intel Xeon), summing to 9.0 min.", "r²SCAN+rVV10 single point, 13 runs (spin-polarised): from 31 s (12 atoms, 48 k-points, light settings) to 5.5 min (12 atoms, 120 k-points) on 16 vCPUs, summing to 32 min.", "r²SCAN+rVV10 relaxation, 4 runs (12 atoms, spin-polarised): from 2.1 min (81 k-points, 4 steps) to 11 min (81 k-points, 3 steps) on 16 vCPUs (AMD EPYC), summing to 21 min.", "r²SCAN+rVV10 single point (12 atoms, 48 k-points, light settings): 23 s on 4 vCPUs (Intel Xeon).", "r²SCAN+rVV10 single point with band energies, 3 runs (12 atoms, spin-polarised): from 58 s (48 k-points, bands at 15 k-points) to 1.9 min (120 k-points, bands at 28 k-points) on 16 vCPUs (AMD EPYC), summing to 4.6 min.", "r²SCAN+rVV10+SOC single point with band energies (12 atoms, 48 k-points, bands at 15 k-points): 12 min on 16 vCPUs (Intel Xeon).", "Together these used 19 vCPU-hours."]}}